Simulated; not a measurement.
{"formula": "ErPdBi", "space_group": "F-43m", "property": "the elastic constants, and the bulk, shear and Young's moduli", "method": {"name": "small strains, starting from the crystal as relaxed in AM05", "program": "VASP 6.6.1", "run_in": "AM05", "as_run": ["VASP strained the relaxed crystal, in AM05."], "in_general": "The cell is strained slightly along each independent direction, its atoms are relaxed, and the elastic constants are read from the stresses, in the ground state's own method and magnetic order. The moduli are Hill's means for a dense polycrystal at 0 K. They say how a perfect crystal gives at first, and nothing of when it yields or breaks. Our DFT code, VASP or ABINIT gives the forces and stresses, and our own scripts fit the constants to them. Outside our DFT code they also relax the atoms, and they correct VASP's stress for its cutoff.", "caveats": ["Our PAW files hold the 4f electrons of Er in the core, as those of a trivalent ion, so its 4f moments and levels are left out unless a method treats that shell by name."]}, "notes": ["VASP strained the relaxed crystal, in AM05."], "values": {"bulk_modulus_in_GPa": 91, "shear_modulus_in_GPa": 43, "Young's_modulus_in_GPa": 112}, "structure": {"cell": {"a": 6.584}, "sites": [["Er", "4a", 0, 0, 0], ["Pd", "4c", 0.25, 0.25, 0.25], ["Bi", "4b", 0.5, 0.5, 0.5]], "relaxed_in": "AM05", "starting_structure": "a calculated one from the Materials Project"}, "notes_on_the_results": {"notes": ["Elastic constants in GPa (atoms relaxed under strains of about 2%): C₁₁ = 145, C₁₂ = 64.0, C₄₄ = 45.4.", "A polycrystal, by Hill's mean: bulk modulus 91.1 GPa, shear modulus 43.4 GPa, Young's modulus 112 GPa, Poisson's ratio 0.29."]}, "run_times": {"this_calculation": ["The learned potential PET-OMat, finite-difference Hessian to precondition DFT's relaxation, 2 runs (3 atoms): 10 to 13 s each on 4 vCPUs (AMD EPYC).", "VASP, AM05 relaxation in a fixed cell for the elastic constants, 2 runs (3 atoms, 16×16×16 k-mesh, 3 steps): 6.5 to 7.5 min each on 16 vCPUs (AMD EPYC).", "Together these used 3.7 vCPU-hours."]}}